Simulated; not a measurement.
{"series": "Permittivity and gap: perovskite CaTiO₃ with n times 1 Na for Ca and 1 Nb for Ti, with its cations in a quasi-random order, stress-free", "what_changes": "the share", "about": "These values are gathered from the members' own records, and the series may have further members that aren't given here. A pair of members is compared in the methods that have both. The methods disagree on it if two put it in opposite orders, each by more than any stated margin, and it's otherwise too close to tell if one is within that margin. Signs are counted likewise. A percentage is null where the mean size is within the margin. Agreement between methods doesn't show that they're right.", "quantities": [{"quantity": "1000 over the mean static permittivity", "methods_and_checks": [{"for": ["n = 0"], "about": "DFT in VASP at 0 K, in small ordered cells, from structures that the learned potential PET-MAD proposed. Each functional has its own relaxations. A ferroelectric cell's permittivity is that of one frozen domain. So a dopant or strain that makes it more polar can lower it here, and yet raise it at room temperature, by bringing the Curie point nearer. No such permittivity has a check against measurements. Of the checks against measurements that bear on such cells, r²SCAN+rVV10 passed 2 and missed 2, as the members' records say. Undoped CaTiO₃'s permittivity in r²SCAN+rVV10 is about 290 to 590 along its axes, against a measured 170 at room temperature (quoted by Železný and others)."}, {"for": ["n = 1 in 8 formula units, Ca₇NaTi₇NbO₂₄", "n = 2 in 8 formula units, Ca₆Na₂Ti₆Nb₂O₂₄", "n = 4 in 8 formula units, Ca₄Na₄Ti₄Nb₄O₂₄"], "about": "DFT in VASP at 0 K, in small ordered cells, from structures that the learned potential PET-MAD proposed. Each functional has its own relaxations. A ferroelectric cell's permittivity is that of one frozen domain. So a dopant or strain that makes it more polar can lower it here, and yet raise it at room temperature, by bringing the Curie point nearer. No such permittivity has a check against measurements. Of the checks against measurements that bear on such cells, r²SCAN+rVV10 passed 2 and missed 3, as the members' records say. It missed the check of changes with doping and alloying. A doped cell is one arrangement in one shape of cell, either of which can decide the sign of a change. Undoped CaTiO₃'s permittivity in r²SCAN+rVV10 is about 290 to 590 along its axes, against a measured 170 at room temperature (quoted by Železný and others)."}], "members": [{"member": "n = 0", "note": "In PBEsol a direction is too flat to resolve, so the value may be as low as 0. Its own record lists a doubt.", "r²SCAN+rVV10": 2.0, "PBEsol": 0.2, "LDA": 5.2}, {"member": "n = 1 in 8 formula units, Ca₇NaTi₇NbO₂₄", "note": "By formal charges, its ions' shifts give a polarisation in µC/cm² of 12 in r²SCAN+rVV10, 13.2 in PBEsol and 9.2 in the LDA. Its own record lists a doubt.", "r²SCAN+rVV10": 4.9, "PBEsol": 4.7, "LDA": 6.2}, {"member": "n = 2 in 8 formula units, Ca₆Na₂Ti₆Nb₂O₂₄", "note": "As the cell repeats, its added Na and Nb atoms form endless rows of sites under 4 Å apart. By formal charges, its ions' shifts give a polarisation in µC/cm² of 17 in r²SCAN+rVV10, 18.5 in PBEsol and 14.7 in the LDA. Its own record lists a doubt.", "r²SCAN+rVV10": 6.7, "PBEsol": 7.7, "LDA": 8.6}, {"member": "n = 4 in 8 formula units, Ca₄Na₄Ti₄Nb₄O₂₄", "note": "As the cell repeats, its added Na and Nb atoms form an endless network of sites under 4 Å apart. By formal charges, its ions' shifts give a polarisation in µC/cm² of 12 in r²SCAN+rVV10, 13.1 in PBEsol and 9.6 in the LDA. Its own record lists a doubt.", "r²SCAN+rVV10": 8.0, "PBEsol": 7.4, "LDA": 7.4}], "agreement": {"margin": 0.3, "all methods": {"on_each_member's_sign": {"agree": 3, "disagree": 0, "too_close_to_tell": 1}, "on_each_pair's_order": {"agree": 5, "disagree": 1}}, "PBEsol against r²SCAN+rVV10": {"on_each_member's_sign": {"agree": 3, "disagree": 0, "too_close_to_tell": 1}, "on_each_pair's_order": {"agree": 5, "disagree": 0, "too_close_to_tell": 1}, "mean_difference": -0.4, "mean_absolute_difference_as_percent_of_the_mean_size": 16.7, "mean_absolute_difference_in_changes_between_members_as_percent_of_their_mean_size": 44.4}, "LDA against r²SCAN+rVV10": {"on_each_member's_sign": {"agree": 4, "disagree": 0}, "on_each_pair's_order": {"agree": 5, "disagree": 1}, "mean_difference": 1.45, "mean_absolute_difference_as_percent_of_the_mean_size": 32.4, "mean_absolute_difference_in_changes_between_members_as_percent_of_their_mean_size": 60.6}}}, {"quantity": "the permittivity between fields of ±1 MV/cm along the most polarisable axis", "methods_and_checks": [{"for": ["n = 0"], "about": "DFT in VASP at 0 K, in small ordered cells, from structures that the learned potential PET-MAD proposed. Each functional has its own relaxations. Of the checks against measurements that bear on such cells, r²SCAN+rVV10 passed none and missed 1, as the members' records say."}, {"for": ["n = 1 in 8 formula units, Ca₇NaTi₇NbO₂₄", "n = 2 in 8 formula units, Ca₆Na₂Ti₆Nb₂O₂₄", "n = 4 in 8 formula units, Ca₄Na₄Ti₄Nb₄O₂₄"], "about": "DFT in VASP at 0 K, in small ordered cells, from structures that the learned potential PET-MAD proposed. Each functional has its own relaxations. Of the checks against measurements that bear on such cells, r²SCAN+rVV10 passed none and missed 1, as the members' records say. A doped cell is one arrangement in one shape of cell, either of which can decide the sign of a change."}], "members": [{"member": "n = 0", "note": "Its own record lists a doubt.", "r²SCAN+rVV10": 191.0, "PBEsol": 208.0, "LDA": 149.0}, {"member": "n = 1 in 8 formula units, Ca₇NaTi₇NbO₂₄", "note": "The field switches it in r²SCAN+rVV10 and PBEsol. Its own record lists a doubt.", "r²SCAN+rVV10": 162.0, "PBEsol": 172.0, "LDA": 136.0}, {"member": "n = 2 in 8 formula units, Ca₆Na₂Ti₆Nb₂O₂₄", "note": "As the cell repeats, its added Na and Nb atoms form endless rows of sites under 4 Å apart. Its own record lists a doubt.", "r²SCAN+rVV10": 129.0, "PBEsol": 135.0, "LDA": 107.0}, {"member": "n = 4 in 8 formula units, Ca₄Na₄Ti₄Nb₄O₂₄", "note": "As the cell repeats, its added Na and Nb atoms form an endless network of sites under 4 Å apart. The field switches it in r²SCAN+rVV10 and PBEsol. Its own record lists a doubt.", "r²SCAN+rVV10": 180.0, "PBEsol": 182.0, "LDA": 146.0}], "agreement": {"margin": 4.5, "all methods": {"on_each_member's_sign": {"agree": 4, "disagree": 0}, "on_each_pair's_order": {"agree": 5, "disagree": 0, "too_close_to_tell": 1}}, "PBEsol against r²SCAN+rVV10": {"on_each_member's_sign": {"agree": 4, "disagree": 0}, "on_each_pair's_order": {"agree": 6, "disagree": 0}, "mean_difference": 8.75, "mean_absolute_difference_as_percent_of_the_mean_size": 5.3, "mean_absolute_difference_in_changes_between_members_as_percent_of_their_mean_size": 24.0}, "LDA against r²SCAN+rVV10": {"on_each_member's_sign": {"agree": 4, "disagree": 0}, "on_each_pair's_order": {"agree": 5, "disagree": 0, "too_close_to_tell": 1}, "mean_difference": -31.0, "mean_absolute_difference_as_percent_of_the_mean_size": 18.7, "mean_absolute_difference_in_changes_between_members_as_percent_of_their_mean_size": 33.3}}}, {"quantity": "the gap, in eV", "methods_and_checks": [{"for": ["n = 0"], "about": "DFT in VASP at 0 K, in small ordered cells, from structures that the learned potential PET-MAD proposed. Each functional has its own relaxations, but for the hybrids and any G₀W₀, which are on the r²SCAN+rVV10 structures. Of the checks against measurements that bear on such cells, HSE06 passed 1 and missed none, as the members' records say."}, {"for": ["n = 1 in 8 formula units, Ca₇NaTi₇NbO₂₄", "n = 2 in 8 formula units, Ca₆Na₂Ti₆Nb₂O₂₄", "n = 4 in 8 formula units, Ca₄Na₄Ti₄Nb₄O₂₄"], "about": "DFT in VASP at 0 K, in small ordered cells, from structures that the learned potential PET-MAD proposed. Each functional has its own relaxations, but for the hybrids and any G₀W₀, which are on the r²SCAN+rVV10 structures. Of the checks against measurements that bear on such cells, HSE06 passed 1 and missed none, as the members' records say. A doped cell is one arrangement in one shape of cell, either of which can decide the sign of a change."}], "members": [{"member": "n = 0", "note": "Its own record lists a doubt.", "r²SCAN+rVV10": 2.84, "PBEsol": 2.43, "LDA": 2.42, "HSE06": 3.97, "dielectric-dependent hybrid": 3.86}, {"member": "n = 1 in 8 formula units, Ca₇NaTi₇NbO₂₄", "note": "Its own record lists a doubt.", "r²SCAN+rVV10": 2.82, "PBEsol": 2.45, "LDA": 2.44, "HSE06": 3.97, "dielectric-dependent hybrid": 3.93}, {"member": "n = 2 in 8 formula units, Ca₆Na₂Ti₆Nb₂O₂₄", "note": "As the cell repeats, its added Na and Nb atoms form endless rows of sites under 4 Å apart. Its own record lists a doubt.", "r²SCAN+rVV10": 2.81, "PBEsol": 2.44, "LDA": 2.43, "HSE06": 3.94, "dielectric-dependent hybrid": 3.94}, {"member": "n = 4 in 8 formula units, Ca₄Na₄Ti₄Nb₄O₂₄", "note": "As the cell repeats, its added Na and Nb atoms form an endless network of sites under 4 Å apart. Its own record lists a doubt.", "r²SCAN+rVV10": 2.7, "PBEsol": 2.28, "LDA": 2.27, "HSE06": 3.74, "dielectric-dependent hybrid": 3.79}], "agreement": {"margin": 0.02, "all methods": {"on_each_member's_sign": {"agree": 4, "disagree": 0}, "on_each_pair's_order": {"agree": 3, "disagree": 1, "too_close_to_tell": 2}}, "PBEsol against r²SCAN+rVV10": {"on_each_member's_sign": {"agree": 4, "disagree": 0}, "on_each_pair's_order": {"agree": 3, "disagree": 0, "too_close_to_tell": 3}, "mean_difference": -0.392, "mean_absolute_difference_as_percent_of_the_mean_size": 14.1, "mean_absolute_difference_in_changes_between_members_as_percent_of_their_mean_size": 44.2}, "LDA against r²SCAN+rVV10": {"on_each_member's_sign": {"agree": 4, "disagree": 0}, "on_each_pair's_order": {"agree": 3, "disagree": 0, "too_close_to_tell": 3}, "mean_difference": -0.402, "mean_absolute_difference_as_percent_of_the_mean_size": 14.4, "mean_absolute_difference_in_changes_between_members_as_percent_of_their_mean_size": 44.2}, "HSE06 against r²SCAN+rVV10": {"on_each_member's_sign": {"agree": 4, "disagree": 0}, "on_each_pair's_order": {"agree": 4, "disagree": 0, "too_close_to_tell": 2}, "mean_difference": 1.11, "mean_absolute_difference_as_percent_of_the_mean_size": 39.8, "mean_absolute_difference_in_changes_between_members_as_percent_of_their_mean_size": 76.7}, "dielectric-dependent hybrid against r²SCAN+rVV10": {"on_each_member's_sign": {"agree": 4, "disagree": 0}, "on_each_pair's_order": {"agree": 3, "disagree": 1, "too_close_to_tell": 2}, "mean_difference": 1.09, "mean_absolute_difference_as_percent_of_the_mean_size": 38.9, "mean_absolute_difference_in_changes_between_members_as_percent_of_their_mean_size": 81.4}}}]}